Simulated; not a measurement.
{"formula": "Nb4Ni2N", "space_group": "Fd-3m", "property": "relaxed structure and formation energy", "method": {"name": "r²SCAN", "program": "dft", "known_error": "On alloys and other crystals with few anions or none in our tests, it missed measured formation enthalpies by 0.05 eV per atom and volumes by 1.5% on average. Its competing phases and elements may have used one too. Put on one zero, their energies agreed within 0.13 meV per atom in nine of ten, but about one magnetic run in fifty ended in another state."}, "notes": ["A learned potential took the relaxation's first steps, and DFT finished it. No distortion of lower symmetry was looked for, except any that an order of spins or orbitals brings, so the crystal may be unstable against one.", "The hull is built from a list of measured and predicted phases of these elements, in the same method. Most of those were relaxed by a learned potential and then loosely by DFT, which in a few left the potential's cell as it was.", "In our tests the cohesive energies of 22 transition metals missed by 0.4 eV per atom on average, and a compound carries its elements' errors in proportion.", "The states at the Fermi level are averaged over about 0.1 eV.", "A label such as Nb1 counts that element's sites, in the structure's order.", "The formation energy is relative to bcc Nb, ferromagnetic fcc Ni and N₂ molecules.", "Our list of phases has no other structure of this formula, so none was compared."], "structure": {"origin_choice": 2, "cell": {"a": 11.586}, "sites": [["Nb", "16c", 0, 0, 0], ["Nb", "48f", 0.4423, 0.125, 0.125], ["Ni", "32e", 0.2042, 0.2042, 0.2042], ["N", "16d", 0.5, 0.5, 0.5]], "relaxed_in": "r²SCAN", "before_relaxation": {"source": "a calculated one from the Materials Cloud three-dimensional crystals database, as copied in the data set Massive Atomic Diversity", "space_group": "Fd-3m", "origin_choice": 2, "cell": {"a": 11.511}, "sites": [["Nb", "16c", 0, 0, 0], ["Nb", "48f", 0.4423, 0.125, 0.125], ["Ni", "32e", 0.2046, 0.2046, 0.2046], ["N", "16d", 0.5, 0.5, 0.5]]}}, "values": {"formation_energy_eV_per_atom": -0.645, "energy_above_hull_meV_per_atom": 0, "cohesive_energy_eV_per_atom": 6.33, "band_gap_eV": 0.0, "states_at_fermi_level_per_eV_per_atom": 0.58, "unenhanced_sommerfeld_coefficient_mJ_per_K2_per_mol_of_atoms": 1.36, "density_g_per_cm3": 8.59, "volume_Å3_per_atom": 13.89, "magnetic_order": "none", "dimensions_of_bonding": 3, "is_polar": false, "nearest_neighbours_Å": {"Nb–N": 2.15, "Nb–Ni": 2.48}, "neighbours": {"Nb1": "6 Ni at 2.48 Å and 6 Nb at 3.03 Å [icosahedron]", "Nb2": "2 N at 2.15 Å (144° apart), 4 Ni (2 at 2.80 and 2 at 3.05 Å) and 10 Nb (4 at 2.99, 2 at 3.03 and 4 at 3.10 Å)", "Ni": "9 Nb (3 at 2.48, 3 at 2.80 and 3 at 3.05 Å) and 3 Ni at 2.60 Å [icosahedron]", "N": "6 Nb at 2.15 Å [NNb₆ octahedron]"}, "lowest_mixture_of_other_formulas": [{"formula": "Nb7Ni6", "space_group": "R-3m", "share_of_atoms": 0.495, "formation_energy_eV_per_atom": -0.21, "structure_is_from": "the Materials Project"}, {"formula": "Nb2N", "space_group": "P-31m", "share_of_atoms": 0.429, "formation_energy_eV_per_atom": -1.052, "structure_is_from": "the Materials Project"}, {"formula": "NbNi3", "space_group": "Pmmn", "share_of_atoms": 0.076, "formation_energy_eV_per_atom": -0.281, "structure_is_from": "the Materials Project"}], "energy_above_that_mixture_meV_per_atom": -69}, "notes_on_the_results": {"notes": ["The relaxed crystal is itself among the listed phases, one built by analogy with a form of Nb₄Co₂N.", "No lower state came from starting with parallel or opposed spins."]}, "run_times": {"relaxation_and_ground_state": ["The learned potential PET-OMat, first guess at the structure, which DFT may not use (28 atoms): 12 s on 4 vCPUs (AMD EPYC).", "r²SCAN single point, 5 runs (28 atoms): from 15 s (5×5×5 k-mesh, light settings) to 28 s (6×6×6 k-mesh) on 4 vCPUs (AMD EPYC), summing to 1.7 min.", "r²SCAN single point, 8 runs (spin-polarised, light settings): from 10 s (28 atoms, 5×5×5 k-mesh) to 48 s (56 atoms, 54 k-points) on 16 vCPUs (AMD EPYC), summing to 3.3 min.", "r²SCAN relaxation (28 atoms, 5×5×5 k-mesh, 4 steps): 12 s on 16 vCPUs (AMD EPYC).", "r²SCAN single point with band energies (28 atoms, 5×5×5 k-mesh, bands at 29 k-points): 16 s on 16 vCPUs (AMD EPYC).", "Together these used 67 vCPU-minutes."]}}